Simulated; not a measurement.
{"formula": "Fe2Co3", "space_group": "I4/mmm", "property": "relaxed structure and formation energy", "method": {"name": "r²SCAN", "program": "dft", "known_error": "On magnetic metals in our tests, it missed measured formation enthalpies by 0.08 eV per atom and volumes by 2% on average. Its competing phases and elements may have used one too. Put on one zero, their energies agreed within 0.13 meV per atom in nine of ten, but about one magnetic run in fifty ended in another state."}, "notes": ["A learned potential took the relaxation's first steps, and DFT finished it. No distortion of lower symmetry was looked for, except any that an order of spins or orbitals brings, so the crystal may be unstable against one.", "The hull is built from a list of measured and predicted phases of these elements, in the same method. Most of those were relaxed by a learned potential and then loosely by DFT, which in a few left the potential's cell as it was.", "In our tests the cohesive energies of 22 transition metals missed by 0.4 eV per atom on average, and a compound carries its elements' errors in proportion.", "The states at the Fermi level are averaged over about 0.1 eV.", "A label such as Co1 counts that element's sites, in the structure's order.", "The formation energy is relative to ferromagnetic bcc Fe and ferromagnetic fcc Co (lower in r²SCAN than its usual form).", "Our list of phases has no other structure of this formula, so none was compared.", "r²SCAN puts the magnetic metals Cr, Fe and Co too low in energy beside many of their compounds, so one that has been made can seem unstable, most of all where that element is among its competing phases. In our tests, the formation energies of CoSb, Co₂P, Zr₂Co, HfCo₂, FeGe, FeSi and Cr₃Si lay about 0.1 to 0.2 eV per atom above measured ones, but those of Pt's alloys with Cr or Fe (CrPt₃, FePt, FePt₃ and Fe₃Pt) lay about as far below.", "r²SCAN can give a metal moments that are too large, or that the real one lacks, and can choose the wrong order."], "structure": {"cell": {"a": 2.826, "c": 14.147}, "sites": [["Fe", "4e", 0, 0, 0.399], ["Co", "2a", 0, 0, 0], ["Co", "4e", 0, 0, 0.199]], "relaxed_in": "r²SCAN", "before_relaxation": {"source": "a calculated one from the Alexandria database", "space_group": "I4/mmm", "cell": {"a": 2.832, "c": 14.167}, "sites": [["Fe", "4e", 0, 0, 0.3986], ["Co", "2a", 0, 0, 0], ["Co", "4e", 0, 0, 0.1974]]}}, "values": {"formation_energy_eV_per_atom": -0.176, "energy_above_hull_meV_per_atom": 0, "cohesive_energy_eV_per_atom": 4.88, "band_gap_eV": 0.0, "states_at_fermi_level_per_eV_per_atom": 0.42, "unenhanced_sommerfeld_coefficient_mJ_per_K2_per_mol_of_atoms": 1.0, "density_g_per_cm3": 8.48, "volume_Å3_per_atom": 11.3, "magnetic_order": "ferromagnetic", "kind_of_order_is_decided_in_this_method": true, "net_moment_μB_per_formula_unit": 11.33, "dimensions_of_bonding": 3, "is_polar": false, "nearest_neighbours_Å": {"Fe–Co": 2.43}, "neighbours": {"Fe": "9 Co (4 at 2.43, 4 at 2.46 and 1 at 2.83 Å) and 5 Fe (4 at 2.83 and 1 at 2.86 Å)", "Co1": "8 Fe at 2.46 Å and 6 Co (2 at 2.82 and 4 at 2.83 Å)", "Co2": "5 Fe (4 at 2.43 and 1 at 2.83 Å) and 9 Co (4 at 2.46, 1 at 2.82 and 4 at 2.83 Å)"}, "lowest_mixture_of_other_formulas": [{"formula": "Fe3Co4", "space_group": "I4/mmm", "share_of_atoms": 0.933, "formation_energy_eV_per_atom": -0.189, "structure_is_from": "Alexandria"}, {"formula": "Co", "share_of_atoms": 0.067}], "energy_above_that_mixture_meV_per_atom": 0}, "notes_on_the_results": {"notes": ["The relaxed crystal is itself among the listed phases, one from Alexandria."]}, "run_times": {"relaxation_and_ground_state": ["The learned potential PET-OMat, first guess at the structure, which DFT may not use (5 atoms): 8 s on 4 vCPUs (AMD EPYC).", "r²SCAN single point, 19 runs: from 4 s (5 atoms, 144 k-points, spin-polarised) to 40 s (10 atoms, 400 k-points, spin-polarised, light settings) on 4 vCPUs, summing to 4.5 min.", "r²SCAN single point, 3 runs (spin-polarised, light settings): from 8 s (10 atoms, 400 k-points) to 10 s (20 atoms, 288 k-points) on 16 vCPUs, summing to 27 s.", "r²SCAN relaxation, 3 runs (spin-polarised): from 13 s (5 atoms, 675 k-points, 6 steps) to 40 s (10 atoms, 336 k-points, 7 steps) on 4 vCPUs (Intel Xeon), summing to 76 s.", "r²SCAN relaxation (20 atoms, 192 k-points, spin-polarised, 6 steps): 16 s on 16 vCPUs (AMD EPYC).", "r²SCAN single point, 2 runs (5 atoms, 800 k-points, spin-polarised, light settings): 84 s to 2.4 min each on 4 vCPUs.", "r²SCAN single point (10 atoms, 392 k-points, spin-polarised, light settings): 2.2 min on 16 vCPUs (Intel Xeon).", "r²SCAN single point (10 atoms, 392 k-points, spin-polarised, light settings): 31 s on one H100 GPU.", "r²SCAN single point, with its SCF unconverged, 2 runs (10 atoms, 392 k-points, spin-polarised, light settings): 2.8 to 3.2 min each on 4 vCPUs (Intel Xeon 6975P-C).", "r²SCAN single point with band energies (5 atoms, 1,600 k-points, bands at 312 k-points, spin-polarised): 21 s on 4 vCPUs (AMD EPYC 9R45).", "Together these used 1.9 vCPU-hours and 31 s of an H100."]}}